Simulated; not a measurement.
{"formula": "C7H2Ag2O6", "space_group": "C2/c", "property": "relaxed structure and formation energy", "method": {"name": "r²SCAN+rVV10", "program": "dft", "known_error": "On molecular and organic crystals with hydrogen in our tests, none with a Hubbard U, it put 14 formation energies 0.1 eV per atom below their measured enthalpies, and made volumes 5% too small, on average. Its competing phases and elements may have used any of our builds. Put on one zero, their energies agreed within 0.13 meV per atom in nine of ten, but about one magnetic run in fifty ended in another state."}, "notes": ["The hull is built from a list of measured and predicted phases of these elements, in the same method. Most of those were relaxed by a learned potential and then loosely by DFT, which in a few left the potential's cell as it was.", "In our tests the cohesive energies of 22 transition metals missed by 0.4 eV per atom on average, and a compound carries its elements' errors in proportion.", "An organic compound can lie far above the hull and still keep, since its bonds change only over high barriers.", "The groups are judged by their atoms' distances, and leave out bonds to metals.", "A label such as C1 counts that element's sites, in the structure's order.", "The formation energy is relative to fcc Ag, H₂ molecules, graphite and O₂ molecules.", "Our list of phases has no other structure of this formula, so none was compared.", "r²SCAN+rVV10 puts Cu's and Ag's filled d levels too high, so such a compound's gap is typically 0.8 to 1.5 eV too narrow, and can close."], "structure": {"cell": {"a": 3.918, "b": 16.32, "c": 11.227, "beta": 97.4}, "sites": [["Ag", "8f", 0.1927, 0.2039, 0.3825], ["H", "8f", 0.2626, 0.4719, 0.5897], ["C", "4e", 0, 0.5452, 0.25], ["C", "8f", 0.1426, 0.4154, 0.1653], ["C", "8f", 0.1425, 0.4982, 0.1598], ["C", "8f", 0.18, 0.1424, 0.9112], ["O", "4e", 0, 0.3744, 0.25], ["O", "4e", 0, 0.6225, 0.25], ["O", "8f", 0.0453, 0.1116, 0.9959], ["O", "8f", 0.1707, 0.2163, 0.8783]], "relaxed_in": "r²SCAN+rVV10", "before_relaxation": {"source": "a measured one from the Crystallography Open Database", "space_group": "C2/c", "cell": {"a": 3.836, "b": 16.507, "c": 12.006, "beta": 92.88}, "sites": [["Ag", "8f", 0.1963, 0.2002, 0.3855], ["H", "8f", 0.2462, 0.4778, 0.603], ["C", "4e", 0, 0.5427, 0.25], ["C", "8f", 0.1475, 0.4149, 0.1676], ["C", "8f", 0.1491, 0.496, 0.1627], ["C", "8f", 0.1759, 0.1426, 0.9098], ["O", "4e", 0, 0.3734, 0.25], ["O", "4e", 0, 0.6188, 0.25], ["O", "8f", 0.0459, 0.1117, 0.9926], ["O", "8f", 0.168, 0.2157, 0.8809]]}}, "values": {"formation_energy_eV_per_atom": -0.522, "energy_above_hull_meV_per_atom": 276, "cohesive_energy_eV_per_atom": 5.35, "band_gap_eV": 1.89, "gap_is_direct": false, "least_direct_gap_eV": 2.03, "density_g_per_cm3": 3.71, "volume_Å3_per_atom": 10.47, "magnetic_order": "none", "covalent_groups_of_non_metals_per_formula_unit": {"C7H2O6": 1}, "dimensions_of_bonding": 3, "is_polar": false, "nearest_neighbours_Å": {"H–C": 1.08, "C–O": 1.25, "Ag–O": 2.29}, "neighbours": {"Ag": "4 O at 2.29 to 2.43 Å and 2 Ag at 3.02 and 3.16 Å [AgO₄, with angles of 80 to 141°]", "H": "1 C at 1.08 Å", "C1 and C2": "1 O at 1.26 to 1.34 Å and 2 C at 1.35 to 1.50 Å", "C3": "1 H at 1.08 Å and 2 C at 1.35 and 1.44 Å (C–C–C 120°)", "C4": "2 O at 1.25 and 1.26 Å (127° apart) and 1 C at 1.50 Å", "O1": "2 C at 1.34 Å (120° apart)", "O2 and O4": "1 C at 1.26 Å and 2 Ag at 2.29 to 2.43 Å", "O3": "1 C at 1.25 Å and 1 Ag at 2.31 Å (C–O–Ag 116°)"}, "lowest_mixture_of_other_formulas": [{"formula": "CO2", "space_group": "Pa-3", "share_of_atoms": 0.441, "formation_energy_eV_per_atom": -1.384, "structure_is_from": "the Materials Project"}, {"formula": "C", "share_of_atoms": 0.265}, {"formula": "H2O", "space_group": "R-3", "share_of_atoms": 0.176, "formation_energy_eV_per_atom": -1.067, "structure_is_from": "the Materials Project"}, {"formula": "Ag", "share_of_atoms": 0.118}], "energy_above_that_mixture_meV_per_atom": 276}, "measured": ["Measured at an unlisted temperature: a = 3.836 Å, b = 16.507 Å, c = 12.006 Å and β = 92.88° (Qu et al., Crystal Growth & Design, 2015; COD 4512819). The relaxed volume is 6.2% smaller. In the measured cell, the relaxed fractional coordinates put every atom but H within 0.08 Å of its measured place, and every H within 0.20 Å. A measured place of H is often rough, above all where it was found with X-rays, which hardly see H and put it too near the atom that it is bonded to.", "Measured: volume 11.17 Å³/atom (296 K, diffraction)."], "notes_on_the_results": {"notes": ["DFT reaches this structure both by itself and after a learned potential has taken the relaxation's first steps. No distortion of lower symmetry was looked for, except any that an order of spins or orbitals brings, so the crystal may be unstable against one.", "Its volume ends 6% smaller and its cell's c ends 6% shorter than in the measured structure from which it began.", "Through its 4 O, Ag shares corners with 3 Ag (Ag–O–Ag 113 to 114°). That count leaves out C.", "No moments survive from a start with parallel spins.", "The band gap is indirect, from Γ to a point near k = (0.26, 0.02, −0.28). The least direct gap lies at a point near k = (0.08, 0, 0.1). Here k is in the reciprocal axes of the conventional cell."]}, "run_times": {"relaxation_and_ground_state": ["The learned potential PET-MAD, first guess at the structure, which DFT may not use (34 atoms): 17 s on 4 vCPUs (Intel Xeon).", "r²SCAN+rVV10 single point, 3 runs (34 atoms): from 9 s to 16 s (both of those: 24 k-points, spin-polarised) on 16 vCPUs (AMD EPYC), summing to 38 s.", "r²SCAN+rVV10 relaxation, 3 runs (34 atoms): from 10 s (20 k-points, 2 steps) to 24 s (24 k-points, 13 steps) on 16 vCPUs (AMD EPYC), summing to 54 s.", "r²SCAN+rVV10 single point with band energies, 3 runs (34 atoms, 24 k-points): from 9 s (bands at 32 k-points) to 17 s (bands at 84 k-points) on 16 vCPUs (AMD EPYC), summing to 35 s.", "Together these used 35 vCPU-minutes."]}}